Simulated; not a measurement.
{"formula": "Bi14MoO24", "space_group": "P1", "property": "band gap under pressure", "method": {"name": "r²SCAN, from cells of slightly less and more volume with the shape and atoms relaxed, at 0 K", "program": "dft", "known_error": "In our tests of r²SCAN on nine mostly stiff crystals without moments, the gap's dE/d ln V was on average 1.0 eV from the measured one and its dE/dP 7 meV per GPa, though a soft crystal's error per GPa can be many times that."}, "notes": ["The slopes leave out spin–orbit coupling, which can change them.", "The remaining notes are on the crystal's structure and ground state.", "With spin–orbit coupling a gap in r²SCAN is usually too narrow, so it needn't be nearer the real one than the gap without."], "caution": "Some of these results are doubtful; see the notes after them.", "values": {"gap_slope_with_pressure_meV_per_GPa": null, "gap_slope_with_log_volume_eV": null, "least_direct_gap_slope_with_log_volume_eV": null, "hydrostatic_bulk_modulus_GPa": null}, "structure": {"cell": {"a": 8.767, "b": 8.793, "c": 10.585, "alpha": 65.77, "beta": 65.8, "gamma": 89.85}, "sites": [["Bi", "1a", 0, 0, 0], ["Bi", "1a", 0.0249, 0.4947, 0.6617], ["Bi", "1a", 0.1157, 0.9342, 0.3539], ["Bi", "1a", 0.1979, 0.4081, 0.9973], ["Bi", "1a", 0.25, 0.8349, 0.6611], ["Bi", "1a", 0.3368, 0.339, 0.3229], ["Bi", "1a", 0.4061, 0.8055, 0.0034], ["Bi", "1a", 0.5345, 0.7504, 0.318], ["Bi", "1a", 0.5992, 0.2128, -0.0007], ["Bi", "1a", 0.6788, 0.7156, 0.6681], ["Bi", "1a", 0.745, 0.1459, 0.3212], ["Bi", "1a", 0.8145, 0.6225, 0.9784], ["Bi", "1a", 0.9042, 0.0591, 0.6675], ["Bi", "1a", 0.942, 0.5545, 0.3175], ["Mo", "1a", 0.4839, 0.3031, 0.6315], ["O", "1a", 0.0099, 0.8743, 0.8229], ["O", "1a", 0.0727, 0.5807, 0.816], ["O", "1a", 0.0896, 0.399, 0.4183], ["O", "1a", 0.1386, 0.7688, 0.1698], ["O", "1a", 0.1646, 0.0316, 0.5088], ["O", "1a", 0.226, 0.7328, 0.5081], ["O", "1a", 0.2713, 0.209, 0.6973], ["O", "1a", 0.2882, 0.2733, 0.1709], ["O", "1a", 0.3545, 0.6484, 0.9067], ["O", "1a", 0.4717, 0.9462, 0.1619], ["O", "1a", 0.4674, 0.6065, 0.1565], ["O", "1a", 0.4873, 0.4663, 0.6887], ["O", "1a", 0.581, 0.3951, 0.4268], ["O", "1a", 0.5886, 0.9032, 0.4164], ["O", "1a", 0.5984, 0.1497, 0.7002], ["O", "1a", 0.645, 0.2733, 0.1527], ["O", "1a", 0.711, 0.8171, 0.8247], ["O", "1a", 0.769, 0.516, 0.8177], ["O", "1a", 0.7994, 0.7841, 0.1472], ["O", "1a", 0.8468, 0.1549, 0.9057], ["O", "1a", 0.8663, 0.9766, 0.5079], ["O", "1a", 0.9229, 0.6742, 0.5084], ["O", "1a", 0.9603, 0.0917, 0.1755], ["O", "1a", 0.9832, 0.4619, 0.1449]], "relaxed_in": "r²SCAN", "starting_structure": "a calculated one from the Materials Project"}, "ground_state": {"method": "r²SCAN", "program": "dft", "energy_above_hull_meV_per_atom": 0, "band_gap_eV": 3.15, "band_gap_with_spin_orbit_eV": 2.84, "magnetic_order": "none"}, "notes_on_the_results": {"notes": ["Under pressure the cell's shape doesn't follow smoothly, so the numbers that follow may be far off, and don't count as results. With 2% less and more volume (steps of 0.02 in ln V), and the shape and atoms relaxed, the pressure changes by +0.99 and −1.07 GPa, which is a bulk modulus of 51.6 GPa. Each 1% of volume changes a by 0.25%, b by 0.52% and c by 0.12%, and the angles too. The r²SCAN gap changes by −63 meV when squeezed and by +52 meV when stretched. Those make no single slope. The squeezed side alone gives a dE/d ln V of 3.16 eV and the stretched side 2.60, and neither counts as a result. The least direct gap changes by −60 meV when squeezed and by +56 meV when stretched, so its dE/d ln V is 2.90 eV and its dE/dP is −56.1 meV per GPa.", "Its elastic constants didn't settle whether the structure is mechanically stable, and these results are for it with its symmetry kept.", "The remaining notes are on the crystal's structure and ground state.", "The ground state's band edges weren't searched for again with spin–orbit coupling, so its gap with that may be too wide.", "Without spin–orbit coupling, a wide gap in r²SCAN of an oxide of Bi is typically within about 10% of the measured edge of absorption."]}, "run_times": {"this_property": ["r²SCAN relaxation in a fixed cell, 11 runs (39 atoms, 72 k-points): from 81 s (1 step) to 7.5 min (11 steps) on 16 vCPUs (AMD EPYC), summing to 54 min.", "r²SCAN single point with band energies, 3 runs (39 atoms, 3×3×3 k-mesh): from 71 s (bands at 64 k-points) to 80 s (bands at 67 k-points) on 16 vCPUs (AMD EPYC), summing to 3.8 min.", "Together these used 15 vCPU-hours."]}}